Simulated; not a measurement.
{"formula": "MgRuTeO6", "space_group": "P4_2nm", "property": "orbital make-up of the electronic states", "method": {"name": "r²SCAN, with Löwdin's projections of the states", "program": "our DFT code", "known_error": "In our tests on 61 crystals, our DFT code and VASP agreed within 0.05 eV on a centre and 1 point on a share nine times in ten, but another choice of orbitals often changes a share by 10 to 60% of itself, and typically moves a centre by 0.1 eV, or by 0.3 for an early metal's d and 0.7 for a metal's p."}, "notes": ["Our DFT code projects the states on free atoms' orbitals, made orthogonal by Löwdin's method, and our own script averages over energy, so counts and shares are approximate.", "A shell's centre is the mean energy of the middle 80% of its filled states, over all its element's atoms, and its marks are the means around their 10% and 90% points. Its count includes its share of the bonds, so a formally empty shell has one too.", "What a shell has below the lowest energy that is counted, as in the 2s bands of N, O and F, is left out, so its count can be short.", "Energies are from the valence-band top, and states are counted down to −12 eV, or −17 for Te 5s. A shell may have gaps between its marks, so its centre is a mean and needn't be a level. Weight in a distant band can pull a mark far out, and the centre too.", "The shares of the highest filled and the lowest empty state are means over any states that are degenerate with them. Those within 0.3 eV can differ, since a flatter band nearby can outweigh that state.", "The rest of the states lies in shells that aren't named, such as most elements' outer s, or in no orbital, as between the atoms. Most metals' empty p shells aren't projected on, so their neighbours' counts and shares take in part of that weight.", "These states are calculated without spin–orbit coupling, which would split Te 5p.", "The remaining notes are on the crystal's structure and ground state.", "The magnetic orders were compared without spin–orbit coupling, which is strong on Ru, and can change which is lowest.", "r²SCAN can choose the wrong magnetic order, or give one to a crystal that really has none."], "caution": "The crystal's structure or ground state is in some doubt; see the notes after the results.", "structure": {"cell": {"a": 4.596, "c": 9.228}, "sites": [["Mg", "2a", 0, 0, 0], ["Ru", "2a", 0, 0, 0.3329], ["Te", "2a", 0, 0, 0.6661], ["O", "4c", 0.189, 0.189, 0.4996], ["O", "4c", 0.1971, 0.1971, 0.8248], ["O", "4c", 0.202, 0.202, 0.1661]], "relaxed_in": "r²SCAN", "starting_structure": "a calculated one from the Alexandria database"}, "values": {"filled_shells": {"Ru 4d": {"electrons_per_atom": 5.8, "centre_eV": -3.29, "lower_mark_eV": -7.0, "upper_mark_eV": -0.3}, "Te 5s": {"electrons_per_atom": 0.8, "centre_eV": -10.69, "lower_mark_eV": -11.2, "upper_mark_eV": -4.9}, "Te 5p": {"electrons_per_atom": 1.3, "centre_eV": -6.74, "lower_mark_eV": -7.7, "upper_mark_eV": -3.6}, "O 2p": {"electrons_per_atom": 5.0, "centre_eV": -3.88, "lower_mark_eV": -7.1, "upper_mark_eV": -1.6}}, "shares_within_0.3_eV_of_the_valence_band_top_percent": {"Ru 4d": 72, "O 2p": 22, "Te 5s": 2, "Te 5p": 2, "the rest": 3}, "shares_within_0.3_eV_of_the_conduction_band_bottom_percent": {"Ru 4d": 67, "O 2p": 27, "Te 5p": 2, "Te 5s": 1, "the rest": 3}, "shares_of_the_highest_filled_state_percent": {"Ru 4d": 70, "O 2p": 24, "Te 5p": 2, "Te 5s": 2, "the rest": 2}, "shares_of_the_lowest_empty_state_percent": {"Ru 4d": 67, "O 2p": 26, "Te 5s": 2, "Te 5p": 1, "the rest": 3}}, "ground_state": {"method": "r²SCAN", "program": "our DFT code", "energy_above_hull_meV_per_atom": 0, "magnetic_order": "antiferromagnetic"}, "notes_on_the_results": {"notes": ["The remaining notes are on the crystal's structure and ground state.", "Without a U, the gap in r²SCAN of a compound with moments on an open d shell can be several times too narrow."]}, "run_times": {"this_property": ["Our DFT code, r²SCAN single point with density of states (36 atoms, 5×5×5 k-mesh, 9×9×9 k-mesh for the density of states, spin-polarised): 96 s on 16 vCPUs (AMD EPYC)."]}}